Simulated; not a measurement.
{"formula": "ZrNi3Si2", "space_group": "P6/mmm", "property": "orbital make-up of the electronic states", "method": {"name": "r²SCAN, with Löwdin's projections of the states", "program": "our DFT code", "known_error": "In our tests on 61 crystals, our DFT code and VASP agreed within 0.05 eV on a centre and 1 point on a share nine times in ten, but another choice of orbitals often changes a share by 10 to 60% of itself, and typically moves a centre by 0.1 eV, or by 0.3 for an early metal's d and 0.7 for a metal's p."}, "notes": ["Our DFT code projects the states on free atoms' orbitals, made orthogonal by Löwdin's method, and our own script averages over energy, so counts and shares are approximate.", "A shell's centre is the mean energy of the middle 80% of its filled states, over all its element's atoms, and its marks are the means around their 10% and 90% points. Its count includes its share of the bonds, so a formally empty shell has one too.", "Energies are from the Fermi level, and states are counted down to −12 eV, or −17 for Zr 4d and Si 3p. A shell may have gaps between its marks, so its centre is a mean and needn't be a level. Weight in a distant band can pull a mark far out, and the centre too.", "Densities of states are of both spins, and are converged to about 5%, except beside narrow peaks and in dips. Those at the Fermi level are averaged over about 0.1 eV, so beside a steep edge they take in its tail.", "The rest of the states lies in shells that aren't named, such as most elements' outer s, or in no orbital, as between the atoms. Most metals' empty p shells aren't projected on, so their neighbours' counts and shares take in part of that weight.", "The remaining notes are on the crystal's structure and ground state.", "r²SCAN can give a metal moments that are too large, or that the real one lacks, and can choose the wrong order."], "caution": "The crystal's structure or ground state is in some doubt; see the notes after the results.", "values": {"filled_shells": {"Zr 4d": {"electrons_per_atom": 3.2, "centre_eV": -2.51, "lower_mark_eV": -7.0, "upper_mark_eV": -0.4}, "Ni 3d": {"electrons_per_atom": 8.8, "centre_eV": -2.71, "lower_mark_eV": -4.6, "upper_mark_eV": -1.2}, "Si 3p": {"electrons_per_atom": 3.1, "centre_eV": -4.59, "lower_mark_eV": -7.9, "upper_mark_eV": -1.2}}, "states_at_the_fermi_level_per_eV_per_atom": 0.34, "mean_states_per_eV_per_atom_in_ranges_from_the_fermi_level": {"−1.5 to 0 eV": 0.63, "−0.3 to 0 eV": 0.43, "0 to 0.3 eV": 0.53, "0 to 1.5 eV": 0.45}, "shares_at_the_fermi_level_percent": {"Ni 3d": 47, "Zr 4d": 30, "Si 3p": 15, "the rest": 8}, "states_at_the_fermi_level_per_eV_per_atom_of_its_element": {"Zr 4d": 0.63, "Ni 3d": 0.32, "Si 3p": 0.16}}, "structure": {"cell": {"a": 4.969, "c": 3.617}, "sites": [["Zr", "1a", 0, 0, 0], ["Ni", "3g", 0.5, 0, 0.5], ["Si", "2c", "1/3", "2/3", 0]], "relaxed_in": "r²SCAN", "starting_structure": "a calculated one from the Alexandria database"}, "ground_state": {"method": "r²SCAN", "program": "our DFT code", "energy_above_hull_meV_per_atom": 76, "magnetic_order": "ferromagnetic"}, "notes_on_the_results": {"notes": ["Within 1.5 eV of the Fermi level the density of states, per eV and atom and averaged over about 0.1 eV, is highest (1.17) at the lower end of that range. Within 1.5 eV of the Fermi level it is lowest (0.28) at +1.45 eV.", "The remaining notes are on the crystal's structure and ground state.", "The crystal lies 76 meV per atom above another structure of this formula, one from Alexandria in space group C2/m."]}, "run_times": {"this_property": ["Our DFT code, r²SCAN single point with density of states (6 atoms, 640 k-points, 4,050-point k-mesh for the density of states, spin-polarised): 16 s on 16 vCPUs (Intel Xeon)."]}}